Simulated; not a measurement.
{"formula": "SrCa2MgF8", "space_group": "P2/m", "property": "infrared spectrum", "method": {"name": "r²SCAN, from the harmonic vibrations at Γ and the Born charges", "program": "dft", "known_error": "In our tests of r²SCAN on 200 measured infrared and Raman lines of 41 crystals, half of the frequencies were within 1.6% and nine in ten within 7%, soft ones worst, but no intensity was compared with a measurement."}, "notes": ["By symmetry, the optical modes are 8Ag + 7Bg, seen in Raman spectra alone; and 7Au + 11Bu, seen in infrared spectra alone.", "Only a few kinds of bond are examined in naming a mode's motion, so it may also stretch others.", "The lines are at their harmonic, transverse frequencies. Stability away from Γ wasn't calculated. Intensities are areas, averaged over directions and for a mole of the formula as it's written. A relative one has the largest as 100, and is null where symmetry forbids the line. Brackets give the direction of the field that is absorbed. Only the main shares of the kinetic energy are given.", "The remaining notes are on the crystal's structure and ground state.", "The gap of a halide in r²SCAN is typically 25 to 35% too narrow, by our tests."], "caution": "Some of these results are doubtful; see the notes after them.", "values": {"infrared_active_lines": 18, "strongest_line_cm-1": 264, "its_intensity_km_per_mol": 742, "total_intensity_km_per_mol": 3186, "highest_polar_longitudinal_frequency_cm-1": 497, "lines": [{"frequency_cm-1": 57, "symmetry": "Bu (⊥ b)", "relative_intensity": 16, "raman_active": false, "kinetic_energy": "F 74%, Mg 24%"}, {"frequency_cm-1": 99, "symmetry": "Bg", "relative_intensity": null, "raman_active": true, "kinetic_energy": "F 89%"}, {"frequency_cm-1": 119, "symmetry": "Bu (⊥ b)", "relative_intensity": 2, "raman_active": false, "kinetic_energy": "Sr 48%, F 28%, Mg 20%"}, {"frequency_cm-1": 140, "symmetry": "Ag", "relative_intensity": null, "raman_active": true, "kinetic_energy": "F 100%"}, {"frequency_cm-1": 141, "symmetry": "Bg", "relative_intensity": null, "raman_active": true, "kinetic_energy": "Ca 89%"}, {"frequency_cm-1": 146, "symmetry": "Bu (⊥ b)", "relative_intensity": 0, "raman_active": false, "kinetic_energy": "F 46%, Sr 35%, Mg 15%"}, {"frequency_cm-1": 159, "symmetry": "Bu (⊥ b)", "relative_intensity": 23, "raman_active": false, "kinetic_energy": "F 34%, Mg 31%, Ca 23%", "motion": "stretches Mg–F"}, {"frequency_cm-1": 164, "symmetry": "Au (∥ b)", "relative_intensity": 5, "raman_active": false, "kinetic_energy": "Sr 58%, Ca 26%"}, {"frequency_cm-1": 195, "symmetry": "Bg", "relative_intensity": null, "raman_active": true, "kinetic_energy": "F 95%"}, {"frequency_cm-1": 200, "symmetry": "Bu (⊥ b)", "relative_intensity": 53, "raman_active": false, "kinetic_energy": "Ca 46%, F 45%"}, {"frequency_cm-1": 218, "symmetry": "Bg", "relative_intensity": null, "raman_active": true, "kinetic_energy": "Ca 70%, F 30%"}, {"frequency_cm-1": 222, "symmetry": "Bu (⊥ b)", "relative_intensity": 37, "raman_active": false, "kinetic_energy": "F 71%, Sr 25%"}, {"frequency_cm-1": 245, "symmetry": "Au (∥ b)", "relative_intensity": 16, "raman_active": false, "kinetic_energy": "F 85%"}, {"frequency_cm-1": 247, "symmetry": "Ag", "relative_intensity": null, "raman_active": true, "kinetic_energy": "Ca 55%, F 45%"}, {"frequency_cm-1": 252, "symmetry": "Au (∥ b)", "relative_intensity": 7, "raman_active": false, "kinetic_energy": "Mg 52%, F 43%", "motion": "stretches Mg–F"}, {"frequency_cm-1": 259, "symmetry": "Bu (⊥ b)", "relative_intensity": 30, "raman_active": false, "kinetic_energy": "F 72%, Mg 21%", "motion": "stretches Mg–F"}, {"frequency_cm-1": 261, "symmetry": "Bg", "relative_intensity": null, "raman_active": true, "kinetic_energy": "F 97%"}, {"frequency_cm-1": 264, "symmetry": "Au (∥ b)", "relative_intensity": 100, "raman_active": false, "kinetic_energy": "F 60%, Ca 37%"}, {"frequency_cm-1": 278, "symmetry": "Ag", "relative_intensity": null, "raman_active": true, "kinetic_energy": "F 100%"}, {"frequency_cm-1": 280, "symmetry": "Bg", "relative_intensity": null, "raman_active": true, "kinetic_energy": "F 81%, Ca 19%"}, {"frequency_cm-1": 281, "symmetry": "Bu (⊥ b)", "relative_intensity": 93, "raman_active": false, "kinetic_energy": "F 56%, Ca 35%"}, {"frequency_cm-1": 311, "symmetry": "Ag", "relative_intensity": null, "raman_active": true, "kinetic_energy": "F 94%"}, {"frequency_cm-1": 312, "symmetry": "Bu (⊥ b)", "relative_intensity": 16, "raman_active": false, "kinetic_energy": "F 78%, Sr 18%"}, {"frequency_cm-1": 333, "symmetry": "Au (∥ b)", "relative_intensity": 2, "raman_active": false, "kinetic_energy": "F 83%"}, {"frequency_cm-1": 345, "symmetry": "Bu (⊥ b)", "relative_intensity": 5, "raman_active": false, "kinetic_energy": "Mg 51%, Ca 30%, F 17%"}, {"frequency_cm-1": 352, "symmetry": "Ag", "relative_intensity": null, "raman_active": true, "kinetic_energy": "F 94%"}, {"frequency_cm-1": 352, "symmetry": "Bg", "relative_intensity": null, "raman_active": true, "kinetic_energy": "F 97%"}, {"frequency_cm-1": 356, "symmetry": "Au (∥ b)", "relative_intensity": 1, "raman_active": false, "kinetic_energy": "F 97%"}, {"frequency_cm-1": 360, "symmetry": "Ag", "relative_intensity": null, "raman_active": true, "kinetic_energy": "F 97%"}, {"frequency_cm-1": 371, "symmetry": "Bu (⊥ b)", "relative_intensity": 8, "raman_active": false, "kinetic_energy": "F 91%", "motion": "stretches Mg–F"}, {"frequency_cm-1": 407, "symmetry": "Ag", "relative_intensity": null, "raman_active": true, "kinetic_energy": "F 96%"}, {"frequency_cm-1": 410, "symmetry": "Au (∥ b)", "relative_intensity": 14, "raman_active": false, "kinetic_energy": "F 75%, Mg 18%"}, {"frequency_cm-1": 415, "symmetry": "Ag", "relative_intensity": null, "raman_active": true, "kinetic_energy": "F 73%, Ca 27%"}]}, "structure": {"cell": {"a": 3.954, "b": 7.514, "c": 5.381, "beta": 94.02}, "sites": [["Sr", "1a", 0, 0, 0], ["Ca", "2l", 0.5, 0.2653, 0.5], ["Mg", "1b", 0, 0.5, 0], ["F", "2m", 0.4894, 0, 0.7348], ["F", "2n", 0.4453, 0.5, 0.2298], ["F", "4o", 0.0318, 0.2783, 0.7549]], "relaxed_in": "r²SCAN", "starting_structure": "a calculated one from the Alexandria database"}, "ground_state": {"method": "r²SCAN", "program": "dft", "energy_above_hull_meV_per_atom": 81, "magnetic_order": "none"}, "notes_on_the_results": {"notes": ["The second strongest line, at 281 cm⁻¹, is 93% as strong as the strongest, so a small error could make them change places.", "The Born charges, as means over directions and each element's atoms, are 2.40 for Sr, 2.33 for Ca, 2.15 for Mg and −1.15 for F."]}, "run_times": {"this_property": ["r²SCAN DFPT Γ-point phonons, permittivity and Born charges with their ground state (12 atoms, 60 k-points, further k-points of its own for the field's response): 26 s on 16 vCPUs (Intel Xeon)."]}}